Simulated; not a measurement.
{"formula": "Fe2PaF11", "space_group": "Ibam", "property": "electric field gradients and quadrupole couplings", "method": {"name": "r²SCAN+U (U = 2.5 eV on Fe)", "program": "dft", "known_error": "In our tests on 74 crystals, none a known magnet or with a U, 83 quadrupole couplings lay typically 10% from the measured ones, but small ones can be far off, and in four salts with nearly degenerate d orbitals Fe's Mössbauer splittings were mostly 1.6 to 3 times too large."}, "notes": ["The gradients are for atoms at rest. Vzz is the tensor's principal value of largest size. A site's number counts its element's sites in the structure's order.", "Spin–orbit coupling is left out, which can move the gradients at and beside Pa. In our tests it moved some heavy elements' by next to nothing, and Bi's in Bi₂Se₃ by over half.", "The gradients are those of the magnetic state, whose order, uneven filling of the orbitals or slight distortion can give a site a gradient or an asymmetry that the structure's symmetry forbids. Where it makes a site's atoms differ, the largest is given.", "The remaining notes are on the crystal's structure and ground state.", "Few compounds of Pa have been made, so a missing competing phase is likelier than usual.", "In our tests on five chlorides and bromides, the gap in r²SCAN with a U was up to 1.5 eV too narrow. We have tested no fluoride, whose gap may be several eV too narrow.", "r²SCAN+U can choose the wrong magnetic order, or give one to a crystal that really has none."], "caution": "Some of these results are doubtful; see the notes after them.", "values": {"sites": {"Fe": {"Vzz_1e21_V_per_m2": -5.81, "asymmetry": 0.81}, "Pa": {"Vzz_1e21_V_per_m2": null}, "F1": {"Vzz_1e21_V_per_m2": 15.2, "asymmetry": 0.34, "Vzz_axis": "towards a neighbouring Fe"}, "F2": {"Vzz_1e21_V_per_m2": 14.7, "asymmetry": 0.02, "Vzz_axis": "towards a neighbouring Fe"}, "F3": {"Vzz_1e21_V_per_m2": 9.95, "asymmetry": 0.34, "Vzz_axis": "towards a neighbouring Fe"}, "F4": {"Vzz_1e21_V_per_m2": 9.31, "asymmetry": 0.34, "Vzz_axis": "along its bonds to Fe and Pa"}}}, "structure": {"cell": {"a": 7.234, "b": 9.502, "c": 10.853}, "sites": [["Fe", "8j", 0.1259, 0.3201, 0], ["Pa", "4a", 0, 0, 0.25], ["F", "4d", 0.5, 0, 0], ["F", "8j", 0.1368, 0.7272, 0], ["F", "16k", 0.0979, 0.186, 0.145], ["F", "16k", 0.231, 0.0677, 0.3663]], "relaxed_in": "r²SCAN+U (U = 2.5 eV on Fe)", "starting_structure": "a calculated one from the Alexandria database"}, "ground_state": {"method": "r²SCAN+U", "program": "dft", "energy_above_hull_meV_per_atom": 91, "magnetic_order": "antiferromagnetic"}, "notes_on_the_results": {"notes": ["In 10²¹ V/m², Vzz comes out as +36.1 (asymmetry 0.14) at Pa. That isn't given as a value, since the f shell may be partly filled, and this calculation can't be relied on for which of its orbitals are filled.", "By Löwdin's projections, F1's p orbital along the axis of Vzz holds 1.78 electrons, and the two across it 1.95 each on average; F2's p orbital along the axis of Vzz holds 1.78 electrons, and the two across it 1.95 each on average; F3's p orbital along the axis of Vzz holds 1.78 electrons, and the two across it 1.89 each on average. These counts move charge from anions to cations, so they compare only between sites with like neighbours, and to about 0.03 electron. In our tests an imbalance of under 0.2 electron followed the gradient poorly.", "Where the asymmetry is near 1, Vzz's sign and axis say little."]}, "run_times": {"this_property": ["r²SCAN+U single point with electric field gradients (28 atoms, 96 k-points, spin-polarised): 80 s on 16 vCPUs (Intel Xeon).", "r²SCAN+U single point (28 atoms, 96 k-points, spin-polarised): 1.8 min on 16 vCPUs (Intel Xeon).", "Together these used 50 vCPU-minutes."]}}